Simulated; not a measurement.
{"formula": "La3CuGeSe7", "space_group": "P6_3", "property": "relaxed structure and ground state", "method": {"name": "r²SCANh", "program": "dft", "in_general": "The crystal is relaxed with density functional theory in a plane-wave PAW code, using r²SCANh, a hybrid of r²SCAN with a tenth of exact exchange, with spin. DFT starts from a learned potential's guess (PET-MAD or PET-OMat) where that lies near the starting structure, and from the starting structure too where the guess goes far. A few collinear magnetic orders are tried wherever a moment survives, and the relaxation keeps the starting symmetry unless such an order lowers it. All this is at 0 K, for perfectly ordered crystals, without zero-point energy, spin–orbit coupling, a Hubbard U or long-range dispersion forces. Here r²SCAN relaxes each crystal first and searches its magnetic orders. r²SCANh then relaxes it again on a coarser k-mesh, and its energy is corrected to the usual mesh by the change that r²SCAN shows between the two. That leaves an error of about 2 meV per atom in an insulator, and up to 20 in a metal. Where both functionals give a crystal no moments and a gap of over 0.15 eV, and r²SCAN shows that the coarser mesh displaces its structure, that is corrected in the same way."}, "values": {"volume_Å3_per_atom": 25.88, "density_g_per_cm3": 5.91, "formation_energy_eV_per_atom": -1.701, "band_gap_eV": 2.2, "least_direct_gap_eV": 2.25, "magnetic_order": "none"}, "structure": {"cell": {"a": 10.772, "c": 6.18}, "sites": [["La", "6c", 0.1285, 0.3557, 0], ["Cu", "2a", 0, 0, 0.0283], ["Ge", "2b", "1/3", "2/3", 0.4146], ["Se", "2b", "1/3", "2/3", 0.7898], ["Se", "6c", 0.091, 0.2516, 0.5176], ["Se", "6c", 0.1032, 0.5822, 0.2636]], "relaxed_in": "r²SCANh", "starting_structure": "a measured one from the Crystallography Open Database", "before_relaxation": {"space_group": "P6_3", "cell": {"a": 10.725, "c": 6.133}, "sites": [["La", "6c", 0.1296, 0.3563, 0], ["Cu", "2a", 0, 0, 0.0308], ["Ge", "2b", "1/3", "2/3", 0.4151], ["Se", "2b", "1/3", "2/3", 0.794], ["Se", "6c", 0.0925, 0.2543, 0.5158], ["Se", "6c", 0.1014, 0.5807, 0.2646]]}}, "measured": ["Measured at an unlisted temperature: a = 10.725 Å and c = 6.133 Å (Journal of Alloys and Compounds 335, 5, 2002; COD 1531982). The relaxed volume is 1.6% larger. In the measured cell, the relaxed fractional coordinates put every atom within 0.03 Å of its measured place."], "notes_on_the_results": {"notes": ["Relaxed La₃CuGeSe₇: space group P6_3, 24 atoms in the primitive cell, 25.88 Å³ per atom, 5.91 g/cm³", "Neighbours: La has 8 Se at 2.99 to 3.35 Å and 1 Cu at 3.36 Å. Cu has 3 Se at 2.38 Å, 2 Cu at 3.09 Å and 3 La at 3.36 Å [CuSe₃ trigonal plane]. Ge has 4 Se (1 at 2.32 and 3 at 2.36 Å) [GeSe₄ tetrahedron, angles 105 to 113°]. Se1 has 1 Ge at 2.32 Å and 3 La at 3.22 Å. Se2 has 1 Cu at 2.38 Å and 4 La at 2.99 to 3.35 Å. Se3 has 1 Ge at 2.36 Å and 3 La (1 at 3.06, 1 at 3.16 and 1 at 3.24 Å). The shortest La–Ge distance is 3.91 Å.", "Formation energy: −1.701 eV per atom, from double hcp La (space group P6_3/mmc), fcc Cu (space group Fm-3m), Ge (space group Fd-3m) and trigonal Se (space group P3_121).", "Magnetism: no moments.", "r²SCAN had relaxed the crystal to 25.97 Å³ per atom.", "Band gap (r²SCANh): 2.20 eV, indirect, from a point near k = (0, 0, 0.14) to a point near k = (0, 0, 0.35). At their nearest, the two edges' k-points lie 0.21 Å⁻¹ apart. The least direct gap is 2.25 eV, at a point near k = (0, 0, 0.32). On this structure r²SCAN's gap is 1.61 eV, and its least direct gap is 1.64 eV. Here k is in the reciprocal axes of the conventional cell."]}, "run_times": {"this_calculation": ["The learned potential PET-MAD, first guess at the structure, which DFT may not use (24 atoms): 16 s on 4 vCPUs (Intel Xeon).", "r²SCAN single point, 2 runs (24 atoms): 14 s (96 k-points) and 29 s (36 k-points, spin-polarised) on 16 vCPUs.", "r²SCAN single point, 2 runs (24 atoms): 34 s (12 k-points) and 51 s (96 k-points) on 4 vCPUs.", "r²SCAN relaxation (24 atoms, 36 k-points, 5 steps): 17 s on 16 vCPUs (AMD EPYC 9R45).", "r²SCANh relaxation (24 atoms, 12 k-points, 4 steps): 73 s on 16 vCPUs (AMD EPYC).", "r²SCAN single point with band energies, 2 runs (24 atoms, 36 k-points): 17 s (bands at 18 k-points) and 24 s (bands at 38 k-points) on 16 vCPUs (AMD EPYC).", "r²SCANh single point with band energies (24 atoms, 36 k-points, bands at 5 k-points): 81 s on 32 vCPUs (AMD EPYC).", "Together these used 96 vCPU-minutes."]}}